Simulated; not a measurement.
{"formula": "Zn2CoBr6", "space_group": "Ibam", "property": "relaxed structure and formation energy", "method": {"name": "r²SCAN+U+rVV10 (U = 2.3 eV on Co)", "program": "dft", "known_error": "On oxides and halides with a U in our tests, it missed measured formation enthalpies by 0.03 eV per atom and volumes by 2% on average. Its competing phases and elements may have used any of our builds. Put on one zero, their energies agreed within 0.13 meV per atom in nine of ten, but about one magnetic run in fifty ended in another state."}, "notes": ["A learned potential took the relaxation's first steps, and DFT finished it. No distortion of lower symmetry was looked for, except any that an order of spins or orbitals brings, so the crystal may be unstable against one.", "The hull is built from a list of measured and predicted phases of these elements, in the same method. Most of those were relaxed by a learned potential and then loosely by DFT, which in a few left the potential's cell as it was.", "The energies of the metals with a U, and of O₂, F₂ and Cl₂, each have a shift that is fitted to measured formation enthalpies.", "A label such as Br1 counts that element's sites, in the structure's order.", "The formation energy is relative to hcp Zn, Co's fitted energy and solid Br₂.", "Our list of phases has no other structure of this formula, so none was compared.", "In our tests on five chlorides and bromides, the gap in r²SCAN with a U was up to 1.5 eV too narrow.", "r²SCAN+U+rVV10 can choose the wrong magnetic order, or give one to a crystal that really has none."], "caution": "Some of these results are doubtful; see the notes after them.", "structure": {"cell": {"a": 6.414, "b": 13.457, "c": 12.584}, "sites": [["Zn", "8j", 0.1017, 0.176, 0], ["Co", "4a", 0, 0, 0.25], ["Br", "8j", 0.2299, 0.346, 0], ["Br", "16k", 0.2487, 0.3973, 0.3427]], "relaxed_in": "r²SCAN+U+rVV10 (U = 2.3 eV on Co)", "before_relaxation": {"source": "a calculated one from the Alexandria database", "space_group": "C2/c", "cell": {"a": 14.163, "b": 14.399, "c": 6.696, "beta": 115.28}, "sites": [["Zn", "8f", 0.2321, 0.0794, 0.3889], ["Co", "4e", 0, 0.2761, 0.25], ["Br", "8f", 0.0946, 0.3715, 0.569], ["Br", "8f", 0.1059, 0.1863, 0.1219], ["Br", "8f", 0.2059, 0.0772, 0.7259]]}}, "values": {"formation_energy_eV_per_atom": -0.862, "energy_above_hull_meV_per_atom": 38, "band_gap_eV": 3.27, "gap_is_direct": true, "least_direct_gap_eV": 3.27, "density_g_per_cm3": 4.09, "volume_Å3_per_atom": 30.17, "magnetic_order": "antiferromagnetic", "kind_of_order_is_decided_in_this_method": true, "net_moment_μB_per_formula_unit": 0.0, "dimensions_of_bonding": 3, "is_polar": false, "nearest_neighbours_Å": {"Zn–Br": 2.4, "Co–Br": 2.42}, "neighbours": {"Zn": "4 Br (1 at 2.40, 2 at 2.41 and 1 at 2.43 Å) [ZnBr₄ tetrahedron, angles 105 to 117°]", "Co": "4 Br at 2.42 Å [CoBr₄ tetrahedron, angles 97 to 122°]", "Br1": "2 Zn at 2.40 and 2.43 Å (103° apart)", "Br2": "1 Zn at 2.41 Å and 1 Co at 2.42 Å (Zn–Br–Co 111°)"}, "shortest_distances_of_other_pairs_Å": {"Zn–Zn": 3.78, "Zn–Co": 3.99}, "lowest_mixture_of_other_formulas": [{"formula": "ZnBr2", "space_group": "I4_1/acd", "share_of_atoms": 0.667, "formation_energy_eV_per_atom": -1.011, "structure_is_from": "the Materials Project"}, {"formula": "CoBr2", "space_group": "P-3m1", "share_of_atoms": 0.333, "formation_energy_eV_per_atom": -0.679, "structure_is_from": "the Materials Project"}], "energy_above_that_mixture_meV_per_atom": 38}, "notes_on_the_results": {"notes": ["The crystal's relaxation moved far from the starting structure.", "The crystal's relaxation began in space group C2/c with 18 atoms in the primitive cell, and ended within 0.03 Å of the higher symmetry of space group Ibam.", "Through its 4 Br, Zn shares corners with 2 Zn (Zn–Br–Zn 103°) and 2 Co. Through its 4 Br, Co shares corners with 4 Zn.", "Occupations of the d shells' natural orbitals, out of 1 for each spin, with U = 2.3 eV on Co: Co, majority 1.00 × 5 and minority 1.00, 0.99, 0.13, 0.12, 0.09.", "The electrons with a U may settle in several states, and this is the lowest that a search found in this cell.", "The band gap is direct, at a point near k = (0.5, 0.47, 0.5). The valence bands are as high at Γ, to within 0.01 eV. The conduction bands are as low at the zone-boundary point k = (0.5, 0.5, 0), to within 0.01 eV. Here k is in the reciprocal axes of the conventional cell."]}, "run_times": {"relaxation_and_ground_state": ["The learned potential PET-OMat, first guess at the structure, which DFT may not use (18 atoms): 11 s on 4 vCPUs (AMD EPYC).", "r²SCAN+U+rVV10 single point, 14 runs (spin-polarised): from 6 s (18 atoms, 18 k-points) to 31 s (36 atoms, 12 k-points, light settings) on 16 vCPUs, summing to 3.4 min.", "r²SCAN+U+rVV10 single point, 3 runs (18 atoms, light settings): from 9 s (18 k-points) to 14 s (12 k-points, spin-polarised) on 4 vCPUs (AMD EPYC), summing to 34 s.", "r²SCAN+U+rVV10 search for the lowest filling of the orbitals, 2 runs (18 atoms, spin-polarised, light settings): 30 s (9 k-points) and 2.7 min (4 k-points) on 4 vCPUs.", "r²SCAN+U+rVV10 relaxation, 9 runs (spin-polarised): from 16 s (18 atoms, 18 k-points, 4 steps) to 60 s (36 atoms, 12 k-points, 6 steps) on 16 vCPUs, summing to 5.8 min.", "r²SCAN+U+rVV10 single point with band energies, 2 runs (18 atoms, 80 k-points, spin-polarised): 61 s (bands at 52 k-points) and 1.7 min (bands at 61 k-points) on 16 vCPUs (Intel Xeon).", "Together these used 3.5 vCPU-hours."]}}